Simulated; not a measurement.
{"formula": "NaHF2", "space_group": "R-3m", "property": "orbital make-up of the electronic states", "method": {"name": "r²SCAN, with Löwdin's projections of the states", "program": "our DFT code", "known_error": "In our tests on 61 crystals, our DFT code and VASP agreed within 0.05 eV on a centre and 1 point on a share nine times in ten, but another choice of orbitals often changes a share by 10 to 60% of itself, and typically moves a centre by 0.1 eV, or by 0.3 for an early metal's d and 0.7 for a metal's p."}, "notes": ["Our DFT code projects the states on free atoms' orbitals, made orthogonal by Löwdin's method, and our own script averages over energy, so counts and shares are approximate.", "A shell's centre is the mean energy of the middle 80% of its filled states, over all its element's atoms, and its marks are the means around their 10% and 90% points. Its count includes its share of the bonds, so a formally empty shell has one too.", "What a shell has below the lowest energy that is counted, as in the 2s bands of N, O and F, is left out, so its count can be short.", "Energies are from the valence-band top, and states are counted down to −12 eV. A shell may have gaps between its marks, so its centre is a mean and needn't be a level. Weight in a distant band can pull a mark far out, and the centre too.", "The shares of the highest filled and the lowest empty state are means over any states that are degenerate with them. Those within 0.3 eV can differ, since a flatter band nearby can outweigh that state.", "The remaining notes are on the crystal's structure and ground state.", "The gap of a halide in r²SCAN is typically 25 to 35% too narrow, by our tests."], "caution": "Some of these results are doubtful; see the notes after them.", "values": {"filled_shells": {"H 1s": {"electrons_per_atom": 0.3, "centre_eV": -4.67, "lower_mark_eV": -4.9, "upper_mark_eV": -4.5}, "F 2p": {"electrons_per_atom": 5.7, "centre_eV": -0.89, "lower_mark_eV": -3.8, "upper_mark_eV": -0.2}}, "shares_within_0.3_eV_of_the_valence_band_top_percent": {"F 2p": 100}, "shares_within_0.3_eV_of_the_conduction_band_bottom_percent": {"H 1s": 7, "F 2p": 1, "the rest": 91}, "shares_of_the_highest_filled_state_percent": {"F 2p": 100}, "shares_of_the_lowest_empty_state_percent": {"H 1s": 7, "the rest": 93}}, "structure": {"cell": {"a": 3.427, "c": 13.712}, "sites": [["Na", "3a", 0, 0, 0], ["H", "3b", 0, 0, 0.5], ["F", "6c", 0, 0, 0.4172]], "relaxed_in": "r²SCAN", "starting_structure": "a measured one, of the deuterated compound, from the Crystallography Open Database"}, "ground_state": {"method": "r²SCAN", "program": "our DFT code", "energy_above_hull_meV_per_atom": 0, "magnetic_order": "none"}, "notes_on_the_results": {"notes": ["The rest of the states lies in shells that aren't named, such as most elements' outer s, or in no orbital, as between the atoms. At the conduction-band bottom it is so large that the named shells are a poor description. Most metals' empty p shells aren't projected on, so their neighbours' counts and shares take in part of that weight."]}, "run_times": {"this_property": ["Our DFT code, r²SCAN single point with density of states (4 atoms, 9×9×9 k-mesh, 19×19×19 k-mesh for the density of states): 11 s on 4 vCPUs (AMD EPYC)."]}}